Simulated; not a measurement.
{"formula": "NiNTe", "space_group": "P2_1/c", "property": "electric field gradients and quadrupole couplings", "method": {"name": "r²SCAN+rVV10", "program": "our DFT code", "known_error": "In our tests on 74 crystals, 83 quadrupole couplings of various elements lay typically 10% from the measured ones, and within 25% four times in five, though small ones can be far off."}, "notes": ["The gradients are for atoms at rest. Vzz is the tensor's principal value of largest size. A coupling is the size of eQVzz/h, for the isotope's tabulated quadrupole moment Q (Stone, IAEA, INDC(NDS)-0833, 2021).", "Spin–orbit coupling is left out, which can move the gradients at and beside Te. In our tests it moved some heavy elements' by next to nothing, and Bi's in Bi₂Se₃ by over half.", "The gradient at Ni is less sure than the known error says. In our repeats of gradients over 0.3 × 10²¹ V/m² that passed our other checks, our DFT code's and VASP's sizes differed by over a quarter at 17 of 48 sites of Ni and 12 of 44 of Ir, against 4% of all others."], "caution": "Some of these results are doubtful; see the notes after them.", "structure": {"cell": {"a": 8.329, "b": 6.236, "c": 5.189, "beta": 103.16}, "sites": [["Ni", "4e", 0.0025, 0.2059, 0.0001], ["N", "4e", 0.4977, 0.0723, 0.0591], ["Te", "4e", 0.168, 0.5022, 0.8724]], "relaxed_in": "r²SCAN+rVV10", "starting_structure": "a calculated one from the Alexandria database"}, "values": {"sites": {"Ni": {"Vzz_1e21_V_per_m2": -1.03, "asymmetry": 0.32, "isotope": "61Ni", "quadrupole_coupling_size_MHz": 4.05, "highest_NQR_line_MHz": 2.06}, "N": {"Vzz_1e21_V_per_m2": -11.2, "asymmetry": 0.0, "Vzz_axis": "towards a neighbouring N", "isotope": "14N", "quadrupole_coupling_size_MHz": 5.55, "highest_NQR_line_MHz": 4.17}, "Te": {"Vzz_1e21_V_per_m2": 19.5, "asymmetry": 0.61}}}, "ground_state": {"method": "r²SCAN+rVV10", "program": "our DFT code", "energy_above_hull_meV_per_atom": 102, "magnetic_order": "none"}, "notes_on_the_results": {"notes": ["Among the atoms of N, Vzz lies along 2 different directions.", "By Löwdin's projections, N's p orbital along the axis of Vzz holds 1.35 electrons, and the two across it 1.00 each on average. These counts move charge from anions to cations, so they compare only between sites with like neighbours, and to about 0.03 electron. In our tests such counts followed large changes of a gradient, but not always those of about 10%.", "At Ni and Te, a coarser mesh of k-points may change the gradient by up to a quarter, or by 0.04 × 10²¹ V/m² where it is small.", "The remaining notes are on the crystal's structure and ground state.", "Started from a learned potential's guess instead, DFT relaxes the crystal into another form, with space group C2/m and 22.02 Å³ per atom, which is 24 meV per atom lower, and which the energy above the hull doesn't count."]}, "run_times": {"this_property": ["Our DFT code, r²SCAN+rVV10 single point with electric field gradients, 2 runs (12 atoms): 17 s (320 k-points) and 28 s (700 k-points) on 16 vCPUs (AMD EPYC).", "Our DFT code, r²SCAN+rVV10 single point (12 atoms, 324 k-points): 19 s on 16 vCPUs (AMD EPYC).", "Together these used 17 vCPU-minutes."]}}